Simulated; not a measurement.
{"formula": "La2Hf2O7", "space_group": "Fd-3m", "property": "the optical frequencies, with the atoms that move in each", "method": {"name": "lattice dynamics at Γ, starting from the crystal as relaxed in vdW-DF3-opt2", "program": "VASP 6.6.1", "run_in": "vdW-DF3-opt2", "as_run": ["VASP calculated the vibrations at Γ from displacements in vdW-DF3-opt2, for the relaxed crystal."], "in_general": "The harmonic frequencies at the zone centre of the primitive cell are calculated in the ground state's own method and magnetic order, for a metal or an insulator. They leave out the longitudinal shift, anharmonicity and the rest of the zone, so they can't show that a crystal is stable. Against 15 or more crystals' measurements, r²SCAN's and HSE06's highest frequency was typically 2 or 3% off, more if soft. Our DFT code gives the force constants, or VASP the forces on displaced atoms, from which our own scripts take them. The scripts impose the crystal's symmetry and the acoustic sum rule, and find the modes."}, "notes": ["VASP calculated the vibrations at Γ from displacements in vdW-DF3-opt2, for the relaxed crystal."], "values": {"lowest_optical_vibration_at_Γ_in_cm⁻¹": 56, "highest_vibration_at_Γ_without_the_longitudinal_shift_in_cm⁻¹": 751}, "structure": {"origin_choice": 2, "cell": {"a": 10.76}, "sites": [["La", "16c", 0, 0, 0], ["Hf", "16d", 0.5, 0.5, 0.5], ["O", "8a", 0.125, 0.125, 0.125], ["O", "48f", 0.419, 0.125, 0.125]], "relaxed_in": "vdW-DF3-opt2", "starting_structure": "a calculated one from the Materials Project"}, "notes_on_the_results": {"notes": ["Optical vibrations at Γ in cm⁻¹, each with the element that has the largest share of its kinetic energy: 56 (×3, 97% La), 85 (×3, 50% Hf), 88 (×2, 56% La), 103 (×3, 94% Hf), 131 (×2, 43% O), 134 (×3, 85% La), 164 (×3, 58% Hf), 204 (96% Hf), 231 (×3, 98% O), 242 (×3, 100% O), 258 (85% La), 274 (×3, 98% O), 291 (×3, 56% O), 300 (×3, 100% O), 315 (×2, 100% O), 317 (×2, 50% O), 352 (87% O), 357 (×3, 91% O), 386 (×3, 100% O), 482 (100% O), 497 (×3, 96% O), 505 (×3, 100% O), 565 (×3, 99% O), 581 (×3, 100% O), 751 (×3, 100% O). In a polar crystal these are the transverse frequencies.", "Each element's frequency in cm⁻¹, if one of its atoms moved in every primitive cell, all in step, with the other atoms held, as a root mean square over sites and directions: La 145, Hf 173 and O 425. The root mean square of all the frequencies at Γ, with the three acoustic ones as zero, is 352 cm⁻¹."]}, "run_times": {"this_calculation": ["VASP, vdW-DF3-opt2 forces in one displaced cell for Γ phonons, 6 runs (22 atoms, 3×3×3 k-mesh): 4.6 to 9.7 min each on 16 vCPUs, summing to 40 min."]}}